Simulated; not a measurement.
{"formula": "CaZnSn", "space_group": "P6_3mc", "property": "vacancy", "of": {"defect": "Ca vacancy", "charge": 0}, "method": {"name": "r²SCAN supercell, relaxed in a fixed cell", "program": "dft", "known_error": "In 25 pure metals the vacancy's energy was 0.3 eV from the measured one on average and up to 1.1 eV off; no alloy or metallic compound was checked, and of magnetic compounds only two oxides, whose O vacancies were 0.3 and 0.9 eV too high."}, "notes": ["It is in a supercell of 48 atoms that repeats every 9.3 Å.", "Its cell was run without spin, so no moment was looked for. The defect shifts the Fermi level of so small a cell, so the energy can lie 0.5 eV above a lone defect's.", "In the compound the chemical potential of Ca is at most its element's, and wherever it is lower, the vacancy costs less by as much.", "The values leave out spin–orbit coupling."], "structure": {"cell": {"a": 4.644, "c": 7.579}, "sites": [["Ca", "2a", 0, 0, 0], ["Zn", "2b", "1/3", "2/3", 0.1882], ["Sn", "2b", "1/3", "2/3", 0.7802]], "relaxed_in": "r²SCAN", "starting_structure": "a measured one from the Crystallography Open Database"}, "values": {"formation_energy_with_its_atom_put_in_its_element_eV": 2.14, "the_same_with_no_atom_moved_eV": 2.4, "element_as": "fcc Ca (space group Fm-3m)", "change_of_net_moment_muB": null}, "ground_state": {"method": "r²SCAN", "program": "dft", "energy_above_hull_meV_per_atom": 0, "magnetic_order": "none"}, "notes_on_the_results": {"notes": ["Relaxing moves the nearest atoms: 6 Zn by 0.05 to 0.18 Å inwards; 6 Sn by 0.01 to 0.12 Å inwards.", "A learned potential (PET-OMat) gave DFT its first guess, and found no other low minimum by pushing the atoms around this vacancy."]}, "run_times": {"this_property": ["The learned potential PET-OMat, relaxations of a supercell with a vacancy (47 atoms, 1 defect position): 36 s on 16 vCPUs (AMD EPYC).", "r²SCAN relaxation in a fixed cell, 2 runs (18 k-points): 32 s (47 atoms, 4 steps) and 46 s (48 atoms, 5 steps) on 16 vCPUs (AMD EPYC).", "r²SCAN single point, 2 runs (6 atoms): 10 s (144 k-points) and 28 s (1,568 k-points) on 4 vCPUs (AMD EPYC).", "r²SCAN single point, 2 runs (47 atoms): 21 s (18 k-points) and 71 s (196 k-points) on 16 vCPUs (AMD EPYC).", "Together these used 57 vCPU-minutes.", "Its runs, timed or not, include those on the perfect crystal, but not any shared ones behind its element's energy."]}}